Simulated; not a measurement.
{"formula": "Sr2ScIrO6", "space_group": "C2/m", "property": "surface energy and work function", "of": {"face": "(1 1 -1)", "terminations": ["O, with ScIrO2 at 0.21 Å beneath it as cut", "Sr2O2, with O at 1.79 Å beneath it as cut"]}, "method": {"name": "r²SCAN on a slab", "program": "dft", "known_error": "In our r²SCAN tests on four faces of Fe and Ni, work functions were 0.25 to 1.0 eV too low, and Fe's mean surface energy matched measurement; other magnets' are untested."}, "notes": ["The slab was started in the crystal's magnetic order, and no other was tried at the face.", "The surface stress is rough: in our test on one face of a metal, it went from 0.8 to 1.9 N/m with the mesh and the thickness.", "The moments are sizes, for each element's outermost atoms, however deep those lie. Each is within a sphere whose radius is about 0.4 of its atom's shortest bond, so a change in that bond at the face changes the value by that alone.", "The cut breaks 25.2 Sr–O (2.56 to 3.12 Å), 3.1 Ir–O (1.96 Å) and 3.1 Sc–O (2.07 Å) bonds per nm², for the two new faces together.", "The slab's two sides differ, so its energy and stress are their means, and any pair of numbers is in the order of the terminations.", "The slab is bare and stoichiometric. A learned potential (PET-OMat) chose its cut and starting positions, from which r²SCAN relaxed it, with its middle held. A reconstruction may have been missed, and no other thickness was tried.", "The values leave out spin–orbit coupling.", "The remaining notes are on the crystal's structure and ground state.", "Without a U, r²SCAN can turn an insulating oxide or halide with moments into a metal.", "The magnetic orders were compared without spin–orbit coupling, which is strong on Ir, and can change which is lowest.", "r²SCAN can give a metal moments that are too large, or that the real one lacks, and can choose the wrong order."], "caution": "The crystal's structure or ground state is in some doubt; see the notes after the results.", "structure": {"cell": {"a": 9.757, "b": 5.629, "c": 5.68, "beta": 125.43}, "sites": [["Sr", "4i", 0.2491, 0, 0.746], ["Sc", "2a", 0, 0, 0], ["Ir", "2d", 0, 0.5, 0.5], ["O", "4i", 0.2573, 0, 0.2042], ["O", "8j", 0.0279, 0.2563, 0.2854]], "relaxed_in": "r²SCAN", "starting_structure": "a calculated one from the Materials Project", "slab": {"atoms": 30, "thickness_A": 12.0, "surface_cell": {"a": 5.63, "b": 5.64, "gamma": 89.7}}}, "values": {"mean_surface_energy_J_per_m2": 1.34, "work_function_eV": [4.42, 2.89], "mean_tensile_surface_stress_averaged_over_directions_N_per_m": 0.9, "outer_atoms_move_out_from_slab_middle_A": [{"O": -0.05}, {"O": 0.01, "Sr": -0.22}], "moment_within_spheres_of_topmost_atoms_μB": [{"Ir": 0.71}, {"Ir": 0.81}], "their_moment_within_spheres_in_the_crystal_μB": [{"Ir": 0.83}, {"Ir": 0.83}]}, "ground_state": {"method": "r²SCAN", "program": "dft", "energy_above_hull_meV_per_atom": 0, "magnetic_order": "ferromagnetic"}, "notes_on_the_results": {"notes": ["The remaining notes are on the crystal's structure and ground state.", "By the formula's charges, its Ir has four 5d electrons, and in an octahedron spin–orbit coupling usually leaves such an ion with no moment (J = 0). So the real crystal may well have no moments on Ir, and no order of them. In our tests K₂OsBr₆ and Ba₂YIrO₆ kept their moments even with the coupling, though both are really non-magnetic (Warzanowski et al., doi:10.1103/PhysRevB.108.125120, 2023; and Hammerath et al., arXiv:1707.06027, 2017)."]}, "run_times": {"this_property": ["The learned potential PET-OMat, first guess at the structure, which DFT may not use (10 atoms): 8 s on 4 vCPUs (Intel Xeon).", "The learned potential PET-OMat, screening and relaxations of candidate slabs, 3 runs (at most 96 atoms): from 2.1 min (1 face) to 6.2 min (12 faces) on 16 vCPUs, summing to 11 min.", "r²SCAN relaxation in a fixed cell, 5 runs (spin-polarised, cell with vacuum): from 91 s (30 atoms, 49 k-points, 5 steps) to 4.5 min (60 atoms, 28 k-points, 10 steps) on 16 vCPUs (AMD EPYC), summing to 14 min.", "r²SCAN single point (30 atoms, 100 k-points, spin-polarised, cell with vacuum): 9 s on one H100 GPU.", "r²SCAN single point (10 atoms, 1,700 k-points, spin-polarised): 4.7 min on 4 vCPUs (Intel Xeon 6975P-C).", "r²SCAN single point, 8 runs (spin-polarised): from 47 s (10 atoms, 1,400 k-points) to 4.8 min (60 atoms, 60 k-points, cell with vacuum) on 16 vCPUs (AMD EPYC), summing to 19 min.", "Together these used 12 vCPU-hours and 9 s of an H100.", "These runs were for 5 cuts of its faces together."]}}